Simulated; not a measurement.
{"material": "amorphous Al₇₄Ge₁₄Si₁₂ oxide", "family": "silicate glasses and oxynitrides", "design": {"base": "Al", "second": "Ge", "second_percent": 14, "third": "Si", "third_percent": 12, "fourth": null, "fourth_percent": 0, "nitrogen": 0}, "nominal_atomic_percent": {"Al": 28.14, "Ge": 5.32, "O": 61.98, "Si": 4.56}, "method": "One cell of this glass, which learned potentials quenched from the melt and DFT then relaxed. One cell's values scatter about the glass's. Springs kept the hot anions from pairing. So fast a quench leaves more disorder than a real glass has, and the composition may really crystallise or unmix. VASP then calculated the cells in r²SCAN+rVV10 at one k-point, without spin. A cell counts as relaxed if no force is over 0.15 eV/Å. A learned potential proposes how the ions follow a strain or a field, and directions in which it slides are pinned. That can leave one cell's modulus a fifth too high. The moduli are Voigt's averages, an upper bound. Neighbours are counted within 1.32 times the cation's usual distance to its three nearest anions, and their means are over the cations. The mean bond length averages each kind of bond's median. The formation energy is from the elements' crystals and molecules, whose runs had their own cutoff and k-meshes, with no correction. The electrons' responses are plain r²SCAN's. The spectrum is of independent electrons on a finer mesh, with the empty bands raised by HSE06's shift. Tauc's line is fitted where α is 30,000 to 200,000 per cm, and no gap is given where it ends well below the cells' lowest transitions. The index is at 633 nm, from ε∞ in a finite field, with that spectrum's dispersion.", "check_against_measurements": {"summary": "Against measurements on dense films and bulk glasses of oxides and oxynitrides, this method's mean error, and its root-mean-square error in a change, were: density 1% low and 5% (45 cases); Young's modulus 18% low and 21% (29 cases); index 1% high and 3% (34 cases); dielectric constant κ 3% low and 37% (76 cases); Tauc gap 13% low and 23% (31 cases, and 1 with no value). Over amorphous materials of all sorts, they were 1% high and 2% for 50 bond lengths, and 1% high and 13% for 53 coordination numbers. No formation energy or thermal conductivity was compared.", "properties": {"density": {"bar": "met", "least_change_taken_as_resolved": "12%"}, "Young's modulus": {"bar": "missed, with an error in a change of 21% (23% among films), against a bar of 11% and 64% for predicting no change", "least_change_taken_as_resolved": "26%"}, "refractive index": {"bar": "missed, with an error in a change of 4.1% among films, against a bar of 3.5% and 19% for predicting no change", "least_change_taken_as_resolved": "7%"}, "dielectric constant κ": {"bar": "missed, with an error in a change of 37% (45% among films), against a bar of 15% and 90% for predicting no change", "least_change_taken_as_resolved": "57%"}, "Tauc gap": {"bar": "missed, with an error in a change of 23%, against a bar of 9% and 39% for predicting no change", "least_change_taken_as_resolved": "26%"}, "mean bond length": {"bar": "missed, with an error in a change of 2.7% among films, against a bar of 2% and 22% for predicting no change", "least_change_taken_as_resolved": "4%"}, "mean coordination number": {"bar": "missed, with an error in a change of 13% (15% among films), against a bar of 10% and 69% for predicting no change", "least_change_taken_as_resolved": "17%"}}}, "atoms_in_the_cell": {"Al": 28, "Ge": 5, "O": 60, "Si": 4}, "density_g_per_cm3": 3.383, "youngs_modulus_gpa": 140.225, "mean_coordination": 4.649, "mean_bond_length_angstrom": 1.804, "formation_energy_ev_per_atom": -2.935, "static_dielectric_constant": 8.731, "refractive_index": 1.686, "tauc_gap_ev": 4.801, "bulk_modulus_gpa": 113.987, "shear_modulus_gpa": 54.142, "electronic_dielectric_constant": 2.798, "hse06_gap_between_levels_at_gamma_ev": 4.585, "failures": [], "structure_from_the_learned_potential": {"cubic_cell_side_angstrom": 10.259, "positions_angstrom": {"Al": [[5.085, 6.758, 2.633], [8.558, 10.166, 5.492], [7.85, 9.503, 8.48], [10.208, 1.633, 3.101], [6.608, 2.238, 8.77], [5.325, 4.555, 10.178], [9.69, 7.831, 7.085], [3.821, 1.599, 0.301], [8.179, 4.298, 3.259], [7.241, 1.7, 3.185], [3.075, 9.535, 1.732], [1.315, 0.125, 4.689], [2.202, 6.823, 3.248], [0.522, 9.053, 2.103], [9.794, 4.782, 7.347], [6.291, 10.039, 1.433], [7.576, 6.342, 8.639], [2.111, 3.29, 3.426], [0.575, 4.568, 1.566], [8.688, 0.942, 0.299], [8.548, 4.018, 10.259], [0.621, 8.699, 9.806], [6.442, 5.768, 5.536], [2.876, 7.998, 6.26], [6.76, 8.575, 3.731], [0.95, 1.602, 0.397], [3.406, 5.227, 5.143], [1.055, 10.19, 7.689]], "Ge": [[3.973, 1.156, 7.591], [4.855, 3.872, 2.513], [4.341, 5.941, 7.922], [7.995, 7.806, 1.081], [1.708, 2.837, 6.427]], "O": [[7.563, 6.393, 0.249], [6.83, 3.58, 9.931], [6.511, 0.028, 3.222], [0.829, 1.389, 6.664], [2.065, 4.056, 5.161], [10.032, 0.494, 1.667], [1.211, 4.948, 10.242], [4.619, 0.045, 1.051], [3.761, 2.785, 3.301], [6.715, 2.966, 7.226], [7.269, 6.312, 6.898], [8.565, 7.853, 8.523], [7.184, 4.222, 4.98], [4.336, 5.269, 3.652], [8.815, 2.633, 3.293], [9.006, 5.697, 3.966], [9.24, 3.441, 6.371], [5.724, 5.891, 8.971], [3.573, 7.709, 2.5], [1.794, 9.369, 6.007], [1.222, 4.023, 7.768], [6.532, 3.382, 2.808], [6.204, 6.89, 4.123], [4.488, 3.188, 0.84], [0.04, 6.256, 6.738], [6.979, 9.217, 5.416], [6.232, 9.136, 7.937], [2.228, 2.55, 9.672], [7.775, 0.976, 8.987], [7.596, 9.373, 0.261], [4.91, 1.674, 9.032], [2.78, 0.136, 8.272], [0.289, 0.229, 9.484], [1.762, 5.128, 2.772], [2.574, 6.763, 4.989], [9.055, 4.659, 1.604], [1.809, 8.648, 0.831], [9.124, 9.835, 7.126], [7.65, 1.552, 5.184], [6.17, 8.148, 1.947], [9.567, 2.519, 0.027], [0.961, 2.873, 2.03], [9.812, 0.193, 4.25], [4.748, 5.321, 6.293], [9.755, 8.137, 0.825], [0.834, 8.428, 8.118], [0.558, 7.528, 3.182], [1.911, 9.674, 3.17], [8.806, 4.955, 8.787], [5.064, 0.596, 6.367], [1.391, 1.854, 4.223], [5.274, 5.403, 1.473], [4.561, 8.353, 5.928], [3.631, 4.649, 9.015], [3.089, 7.062, 7.759], [8.381, 8.089, 2.959], [9.292, 8.128, 5.308], [2.422, 0.873, 1.087], [7.318, 1.308, 1.385], [3.389, 2.635, 6.866]], "Si": [[9.411, 7.22, 3.993], [7.729, 3.008, 5.991], [5.689, 9.345, 6.453], [2.068, 4.085, 9.215]]}}, "structure_relaxed_by_dft": {"cubic_cell_side_angstrom": 10.245, "positions_angstrom": {"Al": [[5.081, 6.747, 2.627], [8.557, 10.135, 5.491], [7.83, 9.481, 8.484], [10.198, 1.637, 3.108], [6.597, 2.234, 8.754], [5.314, 4.538, 10.166], [9.672, 7.831, 7.086], [3.809, 1.591, 0.282], [8.169, 4.291, 3.248], [7.23, 1.694, 3.181], [3.08, 9.527, 1.734], [1.317, 0.129, 4.706], [2.207, 6.826, 3.239], [0.52, 9.057, 2.121], [9.803, 4.782, 7.328], [6.29, 10.026, 1.422], [7.565, 6.32, 8.625], [2.107, 3.31, 3.426], [0.585, 4.561, 1.55], [8.69, 0.941, 0.291], [8.536, 4.014, 10.242], [0.614, 8.668, 9.812], [6.431, 5.754, 5.523], [2.864, 7.982, 6.259], [6.745, 8.563, 3.729], [0.952, 1.597, 0.398], [3.398, 5.224, 5.137], [1.046, 10.17, 7.7]], "Ge": [[3.947, 1.166, 7.553], [4.844, 3.864, 2.511], [4.348, 5.93, 7.911], [7.979, 7.783, 1.088], [1.642, 2.817, 6.347]], "O": [[7.571, 6.357, 0.251], [6.821, 3.567, 9.921], [6.486, 0.027, 3.217], [0.791, 1.359, 6.672], [2.033, 4.091, 5.138], [10.021, 0.504, 1.674], [1.21, 4.932, 10.21], [4.617, 0.043, 1.034], [3.749, 2.777, 3.312], [6.742, 2.97, 7.218], [7.243, 6.304, 6.89], [8.544, 7.831, 8.522], [7.188, 4.217, 4.97], [4.327, 5.269, 3.648], [8.806, 2.632, 3.299], [8.992, 5.696, 3.949], [9.27, 3.443, 6.328], [5.724, 5.88, 8.971], [3.579, 7.717, 2.504], [1.789, 9.352, 6.013], [1.218, 4.012, 7.736], [6.524, 3.374, 2.805], [6.197, 6.875, 4.114], [4.473, 3.174, 0.838], [0.041, 6.263, 6.718], [6.967, 9.204, 5.409], [6.211, 9.131, 7.93], [2.224, 2.535, 9.649], [7.764, 0.975, 8.974], [7.593, 9.355, 0.255], [4.891, 1.692, 8.994], [2.775, 0.135, 8.27], [0.272, 0.219, 9.491], [1.768, 5.139, 2.744], [2.572, 6.763, 4.979], [9.053, 4.642, 1.601], [1.805, 8.639, 0.845], [9.107, 9.805, 7.132], [7.655, 1.536, 5.183], [6.176, 8.131, 1.937], [9.567, 2.521, 0.028], [0.963, 2.869, 2.049], [9.808, 0.192, 4.242], [4.744, 5.3, 6.279], [9.743, 8.115, 0.852], [0.832, 8.408, 8.124], [0.566, 7.538, 3.199], [1.915, 9.693, 3.178], [8.797, 4.933, 8.759], [5.059, 0.607, 6.339], [1.382, 1.884, 4.28], [5.268, 5.398, 1.467], [4.544, 8.343, 5.914], [3.631, 4.626, 8.986], [3.086, 7.048, 7.753], [8.372, 8.087, 2.967], [9.271, 8.136, 5.311], [2.42, 0.876, 1.092], [7.325, 1.3, 1.386], [3.335, 2.619, 6.799]], "Si": [[9.402, 7.219, 3.999], [7.743, 3.0, 5.972], [5.674, 9.335, 6.44], [2.065, 4.066, 9.174]]}}, "run_times": ["melt and quench on the learned potential PET-MAD-S 1.6 (with VASP's single points, to correct its pressure), 6 runs (97 to 100 atoms): 5,281 to 7,344 s each on 4 vCPUs (AMD EPYC).", "r²SCAN+rVV10 relaxation in VASP, 6 runs (97 to 100 atoms): 295 to 597 s each on 16 vCPUs (AMD EPYC, Intel Xeon).", "r²SCAN response to a field in VASP, 4 runs (97 to 100 atoms): 605 to 1,453 s each on 16 vCPUs (AMD EPYC, Intel Xeon).", "r²SCAN+rVV10 force constants in VASP, 4 runs (97 to 100 atoms): 597 to 959 s each on 16 vCPUs (AMD EPYC, Intel Xeon).", "r²SCAN+rVV10 elastic constants in VASP, 5 runs (97 to 100 atoms): 965 to 1,771 s each on 16 vCPUs (AMD EPYC, Intel Xeon).", "HSE06 levels in VASP, 4 runs (97 to 100 atoms): 75 to 179 s each on 16 vCPUs (AMD EPYC, Intel Xeon).", "r²SCAN optical spectrum in VASP, 4 runs (97 to 100 atoms): 336 to 679 s each on 16 vCPUs (AMD EPYC, Intel Xeon).", "r²SCAN+rVV10 elastic constants in VASP, with no result: 1,125 s on 16 vCPUs (Intel Xeon)."]}